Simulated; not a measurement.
{"material": "amorphous SiO₂/largely crystalline HfO₂ with an oxide layer of 50% Al and 50% Tm", "family": "dipole layers between amorphous silica and largely crystalline hafnia", "design": {"dopant": "Tm", "codopant": "Al", "share": 50}, "added_cations_1e14_per_cm2": {"Al": 3.63, "Tm": 3.63}, "method": "Learned potentials made this structure. NEP89 quenched the two films, and PET-MAD relaxed them, and then, with every mass set to 25 u, melted the middle of the stack at 5000 K, held it at 3200 K for 4.5 ps, cooled it to 1400 K in 9 ps and then to 100 K, and relaxed it. r²SCAN in our DFT code at 500 eV (PAW, Γ point, dipole correction) then relaxed it for up to 12 steps, towards 0.12 eV/Å. Atoms tagged 0 stayed where the potentials put them, and those tagged 2 moved as one body. The undoped stacks' and crystalline oxides' values were calculated beforehand in our DFT code, with the same PAW files. A threshold shift is the vacuum step of a blank, which is the same stack with a layer of HfO₂, less this stack's. The learned potential is poor for open 4f shells, so it melted Lu in place of Tm, and only the DFT relaxation tells the two apart. There Tm is trivalent, with its 4f electrons held in the core, so their levels are left out of the gap.", "check_against_measurements": "This method missed its check: for six elements, differences between mean shifts were 0.32 V off, where 0.25 was allowed and predicting no change gives 0.44. That supports a large change's direction, and not its size. The other quantities are unchecked. Measured with Al alone, in other stacks: +40 mV for each 10¹⁴/cm² (Suarez-Segovia et al., IEEE Electron Device Letters), and +0.12 V for 0.56 nm of its oxide (Zheng et al., IEEE Transactions on Electron Devices, 2022). No measured shift was compared for Tm.", "limits": "There is no silicon channel, gate metal or fixed charge, and the layer was put at the interface by hand. The potentials have no explicit long-range electrostatics. PET-MAD's energies favour large dipoles more than r²SCAN's do, so it probably exaggerates differences between layers. The slab's free faces can set its gap. The melt's height is fixed by an assumed volume for each oxide, which the added thickness mostly repeats.", "note": "This is one small glass. Its step scatters from glass to glass by 0.6 to 1.2 V, depending on the layer, so only the mean of many is a prediction. A state's shares are as our DFT code divides it among the atoms, and another division would give other shares.", "caution": "Some of these results are doubtful; see the notes after them.", "zero_of_the_shifts": "The blank only adds HfO₂ to HfO₂, which should shift nothing, yet its vacuum step lies 0.26 ± 0.05 V from that of the stack with no layer, for an unknown cause. So the zero of these shifts is unsure by about that much, and those from the blank were mostly more negative than the measured ones. This layer's mean shift is negative from the blank and positive from the stack with no layer, so the calculation doesn't show which way it moves a threshold.", "threshold_shift_of_all_cells_V": {"mean": -0.088, "standard_error": 0.086, "cells": 127, "mean_from_the_stack_with_no_layer": 0.173}, "r2SCAN": {"vacuum_step_hafnia_less_silica_eV": -2.448, "slab_gap_eV": 3.882, "highest_filled_state_shares": {"O": 0.96, "Si": 0.03, "Hf": 0.0, "Al": 0.01, "Tm": 0.0}, "lowest_empty_state_shares": {"O": 0.41, "Si": 0.0, "Hf": 0.59, "Al": 0.0, "Tm": 0.0}, "threshold_shift_V": 0.623, "largest_force_left_eV_per_angstrom": 0.117, "dopants": {"Al": {"effective_coordination_number": 3.82, "oxygen_bond_angstrom": 1.744, "share_of_its_oxygens_on_Si": 0.69, "share_of_its_oxygens_on_Hf": 0.44}, "Tm": {"effective_coordination_number": 5.56, "oxygen_bond_angstrom": 2.249, "share_of_its_oxygens_on_Si": 0.39, "share_of_its_oxygens_on_Hf": 0.65}}, "Si_O_Si_bridges": 40, "oxygens_on_one_Si": 16, "O_O_bonds": 0}, "structure_from_the_learned_potentials": {"cell_angstrom": [10.5, 10.5, 28.0], "elements": "O Si O O O O O O Si Si O O O Si O O O Si O O Si O O O Si Si O Si Si Si Si O O O O O O Si Si O Si O Si O O O O O Si Si O O O Si O O O Si O O Si O Si O O Si Si O O O O O Hf O O O Hf O O O O O O O O O Hf O Hf O O O O O O O Hf O O O O O Hf O Hf O O O Hf O Hf Hf Hf O O O Hf O Hf Hf O O O Hf Hf O Hf O Hf O O Hf O O O Hf O Hf Hf Hf O Hf O O Al Tm O O O O Al O O Al Tm O Tm O O O O Tm O Al", "tags": "11000011000111110101000110110001100010001001010111000100100101010110100021211122221122221212212211122111121222221212111121122122212211111212211111111111111111111111", "positions_angstrom": [[2.695, 2.704, 14.684], [0.813, 1.079, 9.135], [7.84, 9.416, 5.472], [8.157, 5.403, 7.261], [1.144, 0.239, 5.718], [3.814, 4.537, 5.459], [6.202, 9.012, 10.471], [6.624, 0.818, 9.507], [5.002, 1.686, 5.994], [2.759, 5.348, 6.421], [5.724, 2.92, 5.248], [6.911, 2.268, 12.288], [4.16, 9.943, 9.169], [5.434, 8.758, 11.9], [8.933, 4.295, 12.152], [8.192, 3.066, 14.709], [7.448, 3.324, 8.769], [8.977, 5.473, 11.112], [1.737, 1.59, 7.84], [3.898, 9.392, 11.759], [8.158, 5.497, 5.633], [0.932, 2.723, 5.52], [3.029, 6.828, 5.84], [9.302, 4.996, 9.596], [0.266, 7.949, 11.148], [9.995, 9.21, 8.524], [9.864, 8.516, 9.951], [0.743, 2.195, 11.966], [6.322, 9.556, 6.038], [4.019, 7.942, 6.456], [8.679, 4.283, 8.311], [7.527, 6.218, 11.119], [1.538, 3.562, 12.239], [1.177, 5.092, 6.32], [6.14, 9.698, 7.655], [0.122, 8.522, 5.475], [0.01, 8.82, 12.514], [4.744, 5.787, 8.318], [5.435, 4.437, 5.702], [9.903, 0.354, 8.573], [5.944, 5.899, 11.271], [5.652, 0.36, 5.377], [0.051, 3.935, 6.098], [5.63, 4.543, 12.091], [9.838, 3.474, 7.493], [5.274, 2.838, 10.157], [8.956, 8.503, 7.511], [1.635, 0.017, 9.995], [3.17, 1.585, 13.505], [6.205, 2.267, 8.935], [4.578, 7.365, 7.892], [5.369, 8.294, 5.624], [9.338, 4.465, 5.144], [7.812, 9.793, 15.926], [8.583, 6.984, 5.233], [2.973, 9.179, 6.365], [0.408, 2.115, 10.366], [1.333, 9.26, 6.322], [5.412, 1.902, 7.539], [4.295, 2.293, 12.609], [9.041, 8.372, 5.889], [3.903, 4.37, 16.995], [1.845, 1.586, 6.221], [5.307, 5.714, 9.786], [5.596, 4.886, 7.265], [5.555, 2.946, 11.769], [5.764, 9.96, 9.203], [3.397, 1.702, 5.811], [1.876, 8.1, 10.995], [3.217, 5.222, 8.004], [0.969, 8.95, 7.879], [6.674, 5.241, 5.004], [6.407, 7.872, 22.57], [9.179, 2.686, 19.392], [10.363, 6.133, 22.943], [5.876, 6.073, 15.294], [5.52, 8.128, 18.863], [6.48, 9.864, 18.794], [2.305, 9.629, 22.99], [5.11, 9.621, 22.94], [2.624, 4.374, 21.166], [10.404, 4.385, 20.98], [3.905, 9.488, 19.324], [3.217, 5.393, 13.867], [2.306, 6.124, 22.984], [7.88, 0.875, 21.179], [6.406, 0.872, 22.566], [7.552, 9.626, 22.996], [10.272, 4.398, 18.785], [10.411, 0.876, 20.983], [9.571, 7.605, 16.987], [10.356, 2.636, 22.934], [2.63, 0.874, 21.175], [3.65, 8.076, 14.443], [5.161, 7.866, 20.982], [7.882, 7.879, 21.186], [0.231, 9.693, 16.417], [3.539, 0.221, 14.256], [8.991, 9.646, 14.806], [5.153, 4.371, 20.974], [2.3, 2.628, 22.985], [6.587, 1.794, 18.3], [4.896, 0.796, 18.826], [9.127, 9.567, 19.433], [2.846, 2.69, 16.852], [10.412, 7.89, 20.99], [6.915, 8.491, 16.187], [7.876, 4.38, 21.173], [3.744, 6.123, 21.457], [7.547, 2.626, 22.985], [8.994, 6.129, 21.47], [1.156, 4.378, 22.563], [0.168, 6.199, 15.81], [5.159, 0.868, 20.979], [1.122, 3.304, 17.646], [5.109, 6.117, 22.935], [2.569, 7.39, 18.185], [2.132, 6.541, 16.452], [10.002, 7.768, 18.93], [3.981, 6.335, 15.342], [5.105, 2.624, 22.932], [8.846, 10.197, 17.132], [0.919, 0.969, 16.081], [1.162, 7.879, 22.573], [1.157, 0.878, 22.568], [3.898, 6.211, 19.283], [3.746, 9.625, 21.462], [7.552, 6.122, 22.994], [8.99, 2.629, 21.46], [3.987, 1.081, 17.065], [10.362, 9.637, 22.954], [3.74, 2.625, 21.456], [4.084, 2.739, 19.177], [6.382, 6.377, 18.456], [6.58, 4.186, 17.23], [7.108, 2.518, 16.297], [8.819, 2.102, 17.05], [6.402, 4.373, 22.562], [8.329, 0.894, 18.764], [8.998, 9.629, 21.474], [2.63, 7.877, 21.178], [5.139, 4.597, 18.625], [4.314, 7.93, 17.197], [9.04, 6.05, 19.363], [2.038, 4.21, 13.733], [5.099, 9.472, 15.075], [9.977, 2.003, 12.997], [0.997, 6.217, 18.809], [0.802, 8.444, 14.94], [1.861, 1.065, 12.612], [8.399, 2.875, 12.93], [9.243, 6.727, 14.517], [6.072, 9.311, 13.256], [2.922, 9.427, 10.236], [2.285, 9.132, 13.224], [9.533, 4.902, 16.9], [7.476, 6.262, 16.528], [10.205, 6.479, 11.5], [6.745, 0.517, 15.684], [1.16, 8.881, 18.056], [0.702, 4.506, 14.828], [10.226, 2.735, 15.57], [5.24, 7.138, 12.003], [9.724, 8.297, 13.967]]}, "structure_after_r2SCAN": {"cell_angstrom": [10.5, 10.5, 28.0], "elements": "O Si O O O O O O Si Si O O O Si O O O Si O O Si O O O Si Si O Si Si Si Si O O O O O O Si Si O Si O Si O O O O O Si Si O O O Si O O O Si O O Si O Si O O Si Si O O O O O Hf O O O Hf O O O O O O O O O Hf O Hf O O O O O O O Hf O O O O O Hf O Hf O O O Hf O Hf Hf Hf O O O Hf O Hf Hf O O O Hf Hf O Hf O Hf O O Hf O O O Hf O Hf Hf Hf O Hf O O Al Tm O O O O Al O O Al Tm O Tm O O O O Tm O Al", "tags": "11000011000111110101000110110001100010001001010111000100100101010110100021211122221122221212212211122111121222221212111121122122212211111212211111111111111111111111", "positions_angstrom": [[2.662, 2.945, 14.555], [0.801, 1.095, 9.125], [7.84, 9.416, 5.472], [8.157, 5.403, 7.261], [1.144, 0.239, 5.718], [3.814, 4.537, 5.459], [6.2, 9.037, 10.441], [6.614, 0.845, 9.511], [5.002, 1.686, 5.994], [2.759, 5.348, 6.421], [5.724, 2.92, 5.248], [6.903, 2.282, 12.192], [4.158, 9.988, 9.113], [5.429, 8.816, 11.868], [8.93, 4.352, 12.063], [8.123, 3.333, 14.556], [7.448, 3.324, 8.769], [9.004, 5.552, 11.057], [1.737, 1.59, 7.84], [3.902, 9.455, 11.687], [8.158, 5.497, 5.633], [0.932, 2.723, 5.52], [3.029, 6.828, 5.84], [9.323, 5.046, 9.557], [0.297, 7.969, 11.084], [9.995, 9.21, 8.524], [9.834, 8.484, 9.921], [0.701, 2.319, 11.908], [6.322, 9.556, 6.038], [4.019, 7.942, 6.456], [8.679, 4.283, 8.311], [7.571, 6.327, 11.075], [1.474, 3.705, 12.112], [1.177, 5.092, 6.32], [6.14, 9.698, 7.655], [0.122, 8.522, 5.475], [0.026, 8.941, 12.376], [4.744, 5.787, 8.318], [5.435, 4.437, 5.702], [9.903, 0.354, 8.573], [5.993, 5.975, 11.238], [5.652, 0.36, 5.377], [0.051, 3.935, 6.098], [5.735, 4.603, 12.054], [9.838, 3.474, 7.493], [5.245, 2.888, 10.108], [8.956, 8.503, 7.511], [1.634, 0.05, 10.002], [3.148, 1.766, 13.447], [6.197, 2.284, 8.917], [4.578, 7.365, 7.892], [5.369, 8.294, 5.624], [9.338, 4.465, 5.144], [7.786, 10.116, 15.776], [8.583, 6.984, 5.233], [2.973, 9.179, 6.365], [0.359, 2.145, 10.328], [1.333, 9.26, 6.322], [5.412, 1.902, 7.539], [4.293, 2.441, 12.562], [9.041, 8.372, 5.889], [3.872, 4.726, 16.757], [1.845, 1.586, 6.221], [5.332, 5.744, 9.778], [5.596, 4.886, 7.265], [5.568, 3.022, 11.7], [5.761, 9.991, 9.183], [3.397, 1.702, 5.811], [1.897, 8.122, 10.9], [3.217, 5.222, 8.004], [0.969, 8.95, 7.879], [6.674, 5.241, 5.004], [6.421, 8.261, 22.366], [9.17, 3.075, 19.196], [10.377, 6.522, 22.739], [5.845, 6.502, 15.111], [5.537, 8.506, 18.64], [6.487, 10.252, 18.619], [2.319, 10.018, 22.787], [5.124, 10.01, 22.736], [2.638, 4.763, 20.963], [10.418, 4.774, 20.776], [3.919, 9.862, 19.132], [3.277, 5.527, 13.604], [2.32, 6.513, 22.78], [7.894, 1.264, 20.975], [6.42, 1.261, 22.363], [7.566, 10.015, 22.792], [10.263, 4.777, 18.594], [10.425, 1.265, 20.779], [9.575, 7.954, 16.808], [10.37, 3.026, 22.73], [2.644, 1.263, 20.971], [3.556, 8.262, 14.29], [5.175, 8.255, 20.778], [7.896, 8.268, 20.982], [0.205, 10.046, 16.227], [3.507, 0.405, 14.201], [8.937, 9.948, 14.63], [5.167, 4.76, 20.77], [2.314, 3.017, 22.781], [6.569, 2.181, 18.148], [4.888, 1.17, 18.636], [9.142, 9.95, 19.238], [2.806, 3.021, 16.7], [10.426, 8.279, 20.787], [6.939, 8.804, 16.143], [7.89, 4.769, 20.97], [3.758, 6.512, 21.253], [7.561, 3.015, 22.781], [9.008, 6.518, 21.266], [1.17, 4.767, 22.359], [0.169, 6.534, 15.637], [5.173, 1.257, 20.775], [1.101, 3.681, 17.485], [5.123, 6.506, 22.731], [2.574, 7.755, 17.948], [2.142, 6.865, 16.245], [10.016, 8.148, 18.727], [3.935, 6.494, 15.096], [5.119, 3.013, 22.728], [8.842, 10.558, 16.947], [0.897, 1.335, 15.986], [1.176, 8.268, 22.369], [1.171, 1.267, 22.364], [3.892, 6.596, 19.064], [3.76, 10.014, 21.258], [7.566, 6.511, 22.79], [9.004, 3.018, 21.256], [3.999, 1.45, 16.877], [10.376, 10.026, 22.75], [3.754, 3.014, 21.252], [4.052, 3.116, 18.982], [6.353, 6.725, 18.258], [6.533, 4.539, 16.991], [7.019, 2.811, 16.114], [8.746, 2.449, 16.867], [6.416, 4.762, 22.358], [8.322, 1.269, 18.572], [9.012, 10.018, 21.27], [2.644, 8.266, 20.974], [5.123, 4.974, 18.392], [4.311, 8.353, 16.991], [9.04, 6.441, 19.165], [2.019, 4.426, 13.545], [5.037, 9.588, 15.034], [9.965, 2.141, 12.988], [0.996, 6.589, 18.598], [0.746, 8.741, 14.792], [1.845, 1.228, 12.561], [8.36, 2.952, 12.822], [9.185, 7.02, 14.392], [6.054, 9.407, 13.215], [2.928, 9.451, 10.158], [2.241, 9.363, 13.078], [9.526, 5.224, 16.702], [7.486, 6.585, 16.315], [10.258, 6.508, 11.492], [6.684, 0.8, 15.546], [1.167, 9.244, 17.839], [0.729, 4.847, 14.655], [10.172, 3.092, 15.404], [5.273, 7.194, 11.992], [9.662, 8.584, 13.823]]}, "notes_on_the_results": {"known_limit": "Where our DFT code holds a lanthanide's 4f shell in the core, it uses pslibrary's PAW files with an added f projector. That projector was set by agreement with VASP, so a repeat in VASP isn't wholly independent. "}, "run_times": ["melt and quench of 2 cells with the learned potential PET-MAD, 64 runs (164 atoms): 3,037 to 5,929 s each on 4 vCPUs (AMD EPYC, Intel Xeon).", "r²SCAN relaxation in our DFT code, 127 runs (164 atoms): 94 to 840 s each on 16 vCPUs (AMD EPYC, Intel Xeon).", "HSE06 single point in our DFT code, 4 runs (164 atoms): 530 to 1,198 s each on 16 vCPUs (AMD EPYC, Intel Xeon)."]}